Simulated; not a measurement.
{"material": "amorphous SiO₂/largely crystalline HfO₂ with an oxide layer of 50% Nb and 50% Tm", "family": "dipole layers between amorphous silica and largely crystalline hafnia", "design": {"dopant": "Tm", "codopant": "Nb", "share": 50}, "added_cations_1e14_per_cm2": {"Nb": 3.63, "Tm": 3.63}, "method": "Learned potentials made this structure. NEP89 quenched the two films, and PET-MAD relaxed them, and then, with every mass set to 25 u, melted the middle of the stack at 5000 K, held it at 3200 K for 4.5 ps, cooled it to 1400 K in 9 ps and then to 100 K, and relaxed it. r²SCAN in our DFT code at 500 eV (PAW, Γ point, dipole correction) then relaxed it for up to 12 steps, towards 0.12 eV/Å. Atoms tagged 0 stayed where the potentials put them, and those tagged 2 moved as one body. The undoped stacks' and crystalline oxides' values were calculated beforehand in our DFT code, with the same PAW files. A threshold shift is the vacuum step of a blank, which is the same stack with a layer of HfO₂, less this stack's. The learned potential is poor for open 4f shells, so it melted Lu in place of Tm, and only the DFT relaxation tells the two apart. There Tm is trivalent, with its 4f electrons held in the core, so their levels are left out of the gap.", "check_against_measurements": "This method missed its check: for six elements, differences between mean shifts were 0.32 V off, where 0.25 was allowed and predicting no change gives 0.44. That supports a large change's direction, and not its size. The other quantities are unchecked. No measured shift was compared for Nb. No measured shift was compared for Tm.", "limits": "There is no silicon channel, gate metal or fixed charge, and the layer was put at the interface by hand. The potentials have no explicit long-range electrostatics. PET-MAD's energies favour large dipoles more than r²SCAN's do, so it probably exaggerates differences between layers. The slab's free faces can set its gap. The melt's height is fixed by an assumed volume for each oxide, which the added thickness mostly repeats.", "note": "This is one small glass. Its step scatters from glass to glass by 0.6 to 1.2 V, depending on the layer, so only the mean of many is a prediction. A state's shares are as our DFT code divides it among the atoms, and another division would give other shares.", "caution": "Some of these results are doubtful; see the notes after them.", "zero_of_the_shifts": "The blank only adds HfO₂ to HfO₂, which should shift nothing, yet its vacuum step lies 0.26 ± 0.05 V from that of the stack with no layer, for an unknown cause. So the zero of these shifts is unsure by about that much, and those from the blank were mostly more negative than the measured ones. This layer's mean shift is negative from the blank and positive from the stack with no layer, so the calculation doesn't show which way it moves a threshold.", "threshold_shift_of_all_cells_V": {"mean": -0.153, "standard_error": 0.073, "cells": 128, "mean_from_the_stack_with_no_layer": 0.112}, "r2SCAN": {"vacuum_step_hafnia_less_silica_eV": -1.65, "slab_gap_eV": 3.621, "highest_filled_state_shares": {"O": 0.94, "Si": 0.02, "Hf": 0.03, "Tm": 0.01, "Nb": 0.0}, "lowest_empty_state_shares": {"O": 0.34, "Si": 0.01, "Hf": 0.04, "Tm": 0.01, "Nb": 0.6}, "threshold_shift_V": 0.255, "largest_force_left_eV_per_angstrom": 1.292, "dopants": {"Nb": {"effective_coordination_number": 4.35, "oxygen_bond_angstrom": 1.913, "share_of_its_oxygens_on_Si": 0.22, "share_of_its_oxygens_on_Hf": 0.5}, "Tm": {"effective_coordination_number": 5.2, "oxygen_bond_angstrom": 2.195, "share_of_its_oxygens_on_Si": 0.32, "share_of_its_oxygens_on_Hf": 0.53}}, "Si_O_Si_bridges": 44, "oxygens_on_one_Si": 8, "O_O_bonds": 0}, "structure_from_the_learned_potentials": {"cell_angstrom": [10.5, 10.5, 29.0], "elements": "O O Si O Si O O O O O Si Si O O O O O O O Si O O Si O O O O O Si O O O O Si O Si O Si O O Si O O O Si O O O Si O Si Si Si Si Si O O O O O O O O O Si Si Si Si O Si O Si O O O Hf O O O O O O O Hf Hf O O O O O Hf Hf O O O O O O Hf Hf O O Hf O Hf O O Hf Hf O Hf Hf O O Hf O Hf O O Hf O O O O O O Hf O Hf O O Hf O O O Hf O Hf Hf O O Hf Hf O O O O O O O Tm O O Tm O O Nb Nb O O O Tm O O O Tm Nb Nb", "tags": "111011001000011111000100110010101011101010011011010000000011000001111111212212121112222111212211112111111221122112221222212122221122111211222112111111111111111111111111", "positions_angstrom": [[2.899, 3.332, 11.608], [10.259, 4.166, 9.154], [2.655, 1.152, 9.096], [2.556, 7.418, 8.496], [2.686, 3.281, 10.017], [6.373, 4.061, 13.162], [2.048, 0.667, 7.669], [3.734, 3.728, 5.736], [1.217, 9.487, 9.796], [0.396, 8.59, 7.452], [4.088, 7.032, 8.146], [5.14, 9.681, 6.617], [4.251, 5.845, 7.058], [2.949, 8.278, 11.498], [5.039, 1.98, 12.887], [0.354, 3.52, 11.894], [0.356, 7.107, 9.749], [9.294, 5.346, 11.126], [7.866, 5.01, 7.347], [4.957, 4.532, 6.42], [5.914, 10.472, 7.818], [7.953, 0.187, 9.377], [1.022, 4.642, 8.309], [4.654, 8.32, 7.356], [6.556, 2.148, 10.771], [6.469, 8.691, 9.892], [7.579, 8.41, 7.647], [7.849, 2.363, 8.086], [9.833, 3.872, 10.691], [9.134, 9.117, 5.575], [1.527, 2.086, 9.844], [1.551, 3.405, 7.398], [7.046, 4.588, 9.591], [1.189, 8.236, 8.8], [1.05, 10.276, 14.931], [9.951, 6.845, 11.107], [6.561, 6.498, 11.324], [7.139, 3.821, 8.166], [9.531, 0.217, 18.231], [9.204, 5.132, 5.204], [1.724, 3.39, 12.717], [6.347, 9.361, 5.541], [3.873, 10.435, 5.944], [2.243, 4.747, 9.426], [7.116, 8.037, 11.242], [7.524, 7.031, 5.46], [5.055, 4.284, 11.067], [3.739, 2.422, 9.095], [2.306, 0.413, 6.086], [3.345, 0.087, 10.117], [7.704, 5.474, 5.798], [7.001, 9.549, 8.642], [0.225, 5.644, 5.591], [2.143, 3.384, 5.856], [7.676, 8.526, 6.022], [5.615, 3.677, 7.637], [6.231, 4.824, 5.392], [2.024, 1.841, 5.352], [4.872, 6.387, 9.409], [8.974, 2.51, 10.551], [0.423, 7.21, 5.135], [0.58, 5.734, 7.185], [1.295, 9.807, 5.42], [1.266, 4.502, 5.027], [0.193, 8.676, 5.86], [5.878, 5.471, 10.308], [5.803, 3.074, 11.938], [7.802, 1.767, 9.719], [8.746, 7.918, 11.106], [1.853, 0.454, 13.743], [8.746, 8.209, 18.568], [2.326, 9.652, 11.014], [9.173, 6.868, 22.139], [2.17, 0.036, 18.125], [7.423, 9.621, 23.912], [5.676, 8.332, 23.532], [3.957, 8.198, 19.971], [2.178, 4.348, 21.949], [0.396, 5.564, 20.285], [3.927, 1.938, 23.971], [6.689, 8.827, 12.537], [6.545, 6.252, 15.606], [4.203, 8.074, 16.572], [9.179, 3.089, 23.537], [0.425, 0.504, 22.438], [5.681, 4.34, 21.952], [0.429, 1.938, 23.966], [10.469, 5.355, 15.22], [3.932, 0.276, 20.222], [7.486, 10.241, 20.089], [9.174, 8.333, 23.531], [9.063, 4.42, 19.779], [3.92, 9.622, 23.907], [7.424, 7.18, 23.959], [5.16, 2.954, 18.383], [0.486, 8.213, 19.96], [9.16, 5.732, 18.244], [7.37, 5.57, 20.361], [7.425, 5.749, 22.432], [3.935, 1.311, 18.232], [7.464, 8.523, 16.43], [5.818, 2.824, 15.483], [7.602, 10.059, 17.611], [5.666, 0.121, 18.201], [2.21, 9.325, 19.804], [3.922, 7.182, 23.958], [3.925, 4.377, 23.904], [0.646, 1.558, 18.299], [5.567, 9.471, 19.892], [0.421, 9.623, 23.903], [3.923, 5.751, 22.432], [0.34, 6.939, 18.317], [3.847, 5.207, 20.119], [7.429, 1.936, 23.973], [3.926, 0.504, 22.444], [0.427, 4.379, 23.9], [1.967, 4.323, 19.707], [5.679, 9.591, 21.954], [2.176, 6.87, 22.134], [5.679, 3.086, 23.539], [2.178, 1.618, 22.15], [2.512, 2.52, 19.058], [5.675, 6.864, 22.142], [0.238, 7.763, 16.49], [2.172, 9.594, 21.949], [9.177, 4.343, 21.949], [2.178, 3.09, 23.535], [5.678, 1.615, 22.157], [9.451, 9.536, 19.895], [7.713, 4.391, 16.76], [9.176, 1.619, 22.153], [7.427, 0.501, 22.445], [0.584, 0.288, 20.318], [5.708, 5.63, 18.153], [2.224, 7.892, 18.238], [2.174, 8.334, 23.528], [0.066, 3.112, 19.481], [5.78, 4.412, 19.757], [0.424, 5.753, 22.427], [7.43, 4.377, 23.907], [9.169, 9.594, 21.952], [4.208, 7.11, 18.2], [7.43, 6.71, 17.495], [0.426, 7.183, 23.954], [0.376, 6.92, 12.493], [1.924, 7.535, 14.538], [8.725, 7.576, 14.326], [7.49, 3.262, 19.226], [1.72, 5.309, 17.951], [3.431, 0.038, 14.049], [2.73, 6.712, 12.833], [6.134, 7.989, 18.651], [1.745, 2.114, 13.741], [6.55, 8.197, 14.466], [1.583, 10.459, 12.218], [0.932, 2.562, 16.725], [5.45, 5.042, 14.624], [4.889, 1.14, 14.636], [2.058, 4.68, 13.615], [4.777, 6.46, 13.645], [7.773, 1.374, 16.805], [2.19, 8.917, 16.137], [6.074, 10.347, 14.939], [3.939, 4.691, 15.616], [3.862, 1.314, 16.297], [1.757, 4.258, 15.826], [10.434, 7.034, 14.563], [6.811, 2.923, 17.112]]}, "structure_after_r2SCAN": {"cell_angstrom": [10.5, 10.5, 29.0], "elements": "O O Si O Si O O O O O Si Si O O O O O O O Si O O Si O O O O O Si O O O O Si O Si O Si O O Si O O O Si O O O Si O Si Si Si Si Si O O O O O O O O O Si Si Si Si O Si O Si O O O Hf O O O O O O O Hf Hf O O O O O Hf Hf O O O O O O Hf Hf O O Hf O Hf O O Hf Hf O Hf Hf O O Hf O Hf O O Hf O O O O O O Hf O Hf O O Hf O O O Hf O Hf Hf O O Hf Hf O O O O O O O Tm O O Tm O O Nb Nb O O O Tm O O O Tm Nb Nb", "tags": "111011001000011111000100110010101011101010011011010000000011000001111111212212121112222111212211112111111221122112221222212122221122111211222112111111111111111111111111", "positions_angstrom": [[2.902, 3.474, 11.545], [10.282, 4.129, 9.158], [2.71, 1.206, 9.032], [2.556, 7.418, 8.496], [2.713, 3.317, 9.959], [6.562, 4.043, 12.95], [2.048, 0.667, 7.669], [3.734, 3.728, 5.736], [1.243, 9.472, 9.804], [0.396, 8.59, 7.452], [4.088, 7.032, 8.146], [5.14, 9.681, 6.617], [4.251, 5.845, 7.058], [3.118, 8.371, 11.415], [4.98, 2.076, 12.709], [0.333, 3.502, 11.904], [0.342, 7.082, 9.694], [9.249, 5.312, 11.075], [7.866, 5.01, 7.347], [4.957, 4.532, 6.42], [5.914, 10.472, 7.818], [8.003, 0.165, 9.344], [1.022, 4.642, 8.309], [4.654, 8.32, 7.356], [6.558, 2.127, 10.653], [6.478, 8.716, 9.902], [7.579, 8.41, 7.647], [7.849, 2.363, 8.086], [9.816, 3.846, 10.68], [9.134, 9.117, 5.575], [1.583, 2.097, 9.832], [1.551, 3.405, 7.398], [7.078, 4.604, 9.582], [1.189, 8.236, 8.8], [1.064, 10.288, 14.701], [9.954, 6.789, 11.05], [6.612, 6.522, 11.29], [7.139, 3.821, 8.166], [9.688, 0.116, 17.786], [9.204, 5.132, 5.204], [1.738, 3.416, 12.652], [6.347, 9.361, 5.541], [3.873, 10.435, 5.944], [2.25, 4.788, 9.404], [7.164, 8.053, 11.229], [7.524, 7.031, 5.46], [5.061, 4.31, 10.971], [3.772, 2.482, 9.039], [2.306, 0.413, 6.086], [3.434, 0.101, 9.966], [7.704, 5.474, 5.798], [7.001, 9.549, 8.642], [0.225, 5.644, 5.591], [2.143, 3.384, 5.856], [7.676, 8.526, 6.022], [5.615, 3.677, 7.637], [6.231, 4.824, 5.392], [2.024, 1.841, 5.352], [4.88, 6.417, 9.416], [8.99, 2.469, 10.539], [0.423, 7.21, 5.135], [0.58, 5.734, 7.185], [1.295, 9.807, 5.42], [1.266, 4.502, 5.027], [0.193, 8.676, 5.86], [5.921, 5.511, 10.277], [5.872, 3.11, 11.786], [7.839, 1.738, 9.667], [8.793, 7.908, 11.081], [1.94, 0.48, 13.603], [8.762, 8.174, 17.976], [2.439, 9.702, 10.906], [9.508, 6.39, 21.668], [2.515, -0.294, 17.684], [7.758, 9.142, 23.441], [6.01, 7.853, 23.062], [4.334, 7.801, 19.263], [2.512, 3.87, 21.478], [0.76, 5.226, 19.805], [4.262, 1.46, 23.5], [6.771, 8.852, 12.531], [6.405, 6.506, 15.349], [4.388, 8.218, 15.918], [9.514, 2.611, 23.066], [0.759, 0.026, 21.967], [6.016, 3.861, 21.481], [0.764, 1.46, 23.495], [11.05, 5.146, 15.771], [4.304, -0.159, 19.734], [7.767, 9.981, 19.853], [9.508, 7.854, 23.06], [9.442, 4.205, 19.298], [4.255, 9.144, 23.436], [7.759, 6.702, 23.488], [5.519, 2.677, 17.997], [0.727, 7.865, 19.178], [9.424, 5.589, 17.816], [7.744, 5.163, 19.95], [7.76, 5.27, 21.962], [4.3, 1.063, 17.88], [7.712, 8.605, 15.662], [5.816, 2.958, 15.164], [7.895, 10.146, 16.787], [6.093, -0.038, 17.752], [2.543, 8.856, 19.265], [4.257, 6.704, 23.488], [4.26, 3.899, 23.433], [0.933, 1.21, 18.013], [5.951, 9.103, 19.332], [0.755, 9.145, 23.432], [4.258, 5.273, 21.962], [0.832, 6.404, 17.676], [4.196, 4.803, 19.782], [7.764, 1.458, 23.502], [4.26, 0.026, 21.974], [0.761, 3.9, 23.429], [2.332, 3.903, 19.374], [6.014, 9.112, 21.483], [2.51, 6.392, 21.664], [6.014, 2.608, 23.068], [2.512, 1.14, 21.679], [2.862, 2.092, 18.79], [6.009, 6.386, 21.671], [0.449, 7.711, 16.155], [2.507, 9.116, 21.478], [9.512, 3.865, 21.478], [2.513, 2.612, 23.064], [6.013, 1.137, 21.686], [9.657, 9.242, 19.346], [7.88, 4.528, 15.896], [9.51, 1.14, 21.682], [7.761, 0.023, 21.975], [0.896, -0.158, 19.842], [6.183, 5.405, 17.747], [2.625, 7.482, 17.597], [2.509, 7.856, 23.057], [0.401, 2.779, 19.177], [6.08, 4.19, 19.264], [0.759, 5.275, 21.956], [7.764, 3.898, 23.436], [9.504, 9.115, 21.481], [4.598, 6.837, 17.309], [7.872, 6.716, 16.799], [0.76, 6.704, 23.484], [0.486, 6.737, 12.326], [2.14, 7.438, 14.18], [9.054, 6.678, 14.443], [7.93, 3.144, 18.44], [2.253, 4.863, 17.651], [3.512, 0.019, 13.947], [2.789, 6.585, 12.425], [6.351, 7.819, 17.82], [1.934, 2.149, 13.671], [5.954, 8.421, 14.385], [1.736, 10.6, 12.061], [1.107, 2.249, 16.482], [5.637, 5.037, 14.451], [4.905, 1.29, 14.452], [2.056, 4.68, 13.594], [4.772, 6.211, 13.334], [8.137, 1.526, 16.053], [2.313, 8.863, 15.733], [6.164, 10.604, 14.94], [4.217, 5.031, 15.729], [3.82, 1.627, 16.019], [2.265, 3.788, 15.706], [10.819, 6.548, 14.479], [7.205, 3.009, 16.59]]}, "notes_on_the_results": {"known_limit": "Where our DFT code holds a lanthanide's 4f shell in the core, it uses pslibrary's PAW files with an added f projector. That projector was set by agreement with VASP, so a repeat in VASP isn't wholly independent. "}, "run_times": ["melt and quench of 2 cells with the learned potential PET-MAD, 64 runs (168 atoms): 2,195 to 6,364 s each on 4 vCPUs (AMD EPYC, Intel Xeon).", "r²SCAN relaxation in our DFT code, 128 runs (168 atoms): 156 to 834 s each on 16 vCPUs (AMD EPYC, Intel Xeon).", "HSE06 single point in our DFT code, 4 runs (168 atoms): 662 to 961 s each on 16 vCPUs (AMD EPYC)."]}